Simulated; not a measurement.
{"formula": "I", "space_group": "Cmce", "property": "sound speeds, the Debye temperature, and rough estimates of the thermal conductivity", "method": {"name": "Christoffel's equation for sound, starting from the crystal as relaxed in r²SCAN", "program": "dft", "run_in": "r²SCAN", "by_quantity": ["Debye temperature, longitudinal speed of sound, transverse speed of sound: r²SCAN, from the elastic constants"], "in_general": "The elastic constants, from strained cells in the ground state's own method, give the speeds and the Debye temperature. Cahill's model gives the conductivity of a glass, and Slack's formula a rough one for the crystal, with no scattering calculated and the anharmonicity guessed from Poisson's ratio. In our test on 51 measured crystals, with r²SCAN's elastic constants, Slack's was typically off by a factor of 2.6, either way. The ground state's own program gives the stresses. Our own scripts fit the elastic constants to them, and apply the published formulas."}, "caution": "Some of these results are doubtful; see the notes after them.", "values": {"longitudinal_sound_speed_of_a_polycrystal_in_km/s": 1.91, "shear_sound_speed_of_a_polycrystal_in_km/s": 1.14, "Debye_mean_of_the_sound_speeds_in_km/s": 1.1, "highest_sound_speed_in_any_direction_in_km/s": 3.02, "lowest_sound_speed_in_any_direction_in_km/s": 0.67, "acoustic_impedance_of_a_polycrystal_in_MRayl": 9.1, "Debye_temperature_from_the_elastic_constants_in_K": 93, "least_lattice_thermal_conductivity_at_300_K_by_Cahill's_model_in_W/(m_K)": 0.19, "lattice_thermal_conductivity_at_300_K_by_Slack's_formula_in_W/(m_K)": 0.8}, "structure": {"cell": {"a": 7.744, "b": 4.635, "c": 9.857}, "sites": [["I", "8f", 0, 0.1555, 0.12]], "relaxed_in": "r²SCAN", "starting_structure": "a measured one from the Crystallography Open Database"}, "notes_on_the_results": {"notes": ["Sound, from the elastic constants by the DFT code's r²SCAN: in a polycrystal 1.91 km/s lengthwise and 1.14 in shear, from a bulk modulus of 9.2 GPa, a shear modulus of 6.2 GPa and a density of 4.77 g/cm³. Its acoustic impedance is 9.1 MRayl.", "The three waves' speeds in km/s are 1.46, 0.93 and 0.67 along a; 2.14, 1.91 and 0.93 along b; 2.65, 2.14 and 0.67 along c. Over all directions they range from 0.67 to 3.02.", "Debye temperature: 93 K, from a mean speed of 1.10 km/s, which is over the single crystal's directions and weights the slowest waves most.", "Cahill's model gives 0.19 W/(m K) at 300 K for the conductivity that its lattice would have as a glass, which is roughly the least that it could have.", "Slack's formula gives 0.8 W/(m K) at 300 K, for 4 atoms in the primitive cell and a Grüneisen parameter of 1.39, which is only guessed from Poisson's ratio, 0.22. No scattering of phonons was calculated.", "Its strongest bonds join up in one direction at most, so the forces between its chains, molecules, ions or lone atoms set most of its speeds. Vibrations, which are left out, would soften those forces. Cahill's model counts every atom, and so can be too high for a crystal of stiff molecules. r²SCAN has no long-range dispersion forces, so any speed that rests on contacts between neutral layers, chains or molecules is unsure."], "on_the_method": {"caveats": ["Its strongest bonds join up in one direction at most, so the forces between its chains, molecules, ions or lone atoms set most of its speeds. Vibrations, which are left out, would soften those forces. Cahill's model counts every atom, and so can be too high for a crystal of stiff molecules. r²SCAN has no long-range dispersion forces, so any speed that rests on contacts between neutral layers, chains or molecules is unsure."]}}, "run_times": {"this_calculation": ["r²SCAN relaxation in a fixed cell for the elastic constants, 7 runs (4 atoms, 147 k-points): from 11 s (1 step) to 35 s (4 steps) on 4 vCPUs, summing to 2.3 min."]}}